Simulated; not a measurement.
{"formula": "C12H10Li2O6", "space_group": "C2/c", "property": "band gap", "method": {"name": "HSE06, without phonons or spin–orbit coupling, but for the values that name the coupling", "program": "dft", "known_error": "In our tests on 150 semiconductors to which it gave 1 to 4 eV, HSE06 missed the measured gap by 0.3 eV on average, and was up to about 1 eV too narrow in ionic ones."}, "structure": {"cell": {"a": 23.39, "b": 6.6, "c": 7.466, "beta": 91.17}, "sites": [["Li", "8f", 0.0316, 0.1888, 0.4018], ["H", "8f", 0.0587, 0.4623, 0.6408], ["H", "8f", 0.0619, 0.2401, 0.7136], ["H", "8f", 0.1423, 0.3242, 0.3298], ["H", "8f", 0.1584, 0.1277, 0.7851], ["H", "8f", 0.2469, 0.3748, 0.3544], ["C", "8f", 0.0813, 0.1859, 0.0398], ["C", "8f", 0.1442, 0.2225, 0.054], ["C", "8f", 0.1692, 0.2952, 0.2161], ["C", "8f", 0.1779, 0.1827, 0.9087], ["C", "8f", 0.2272, 0.3233, 0.2298], ["C", "8f", 0.2374, 0.2143, 0.918], ["O", "8f", 0.0495, 0.2633, 0.1577], ["O", "8f", 0.0638, 0.3217, 0.6049], ["O", "8f", 0.0615, 0.0826, 0.911]], "relaxed_in": "r²SCAN+rVV10", "starting_structure": "a measured one from the Crystallography Open Database"}, "values": {"band_gap_eV": 3.14, "gap_type": "direct", "valence_top_at": "Γ", "conduction_bottom_at": "Γ", "least_direct_gap_eV": 3.14, "band_gap_with_spin_orbit_eV": 3.14}, "ground_state": {"method": "r²SCAN+rVV10", "program": "dft", "energy_above_hull_meV_per_atom": 117, "band_gap_eV": 2.52, "magnetic_order": "none"}, "notes_on_the_results": {"notes": ["Spin–orbit coupling doesn't change the gap in r²SCAN on this structure, and so is taken not to change HSE06's."]}, "run_times": {"this_property": ["HSE06 single point with band energies (60 atoms, 25 k-points, bands at 5 k-points): 34 s on 32 vCPUs (AMD EPYC).", "r²SCAN single point, 2 runs (60 atoms): 11 s (25 k-points) and 16 s (72 k-points) on 16 vCPUs (AMD EPYC).", "r²SCAN single point with band energies, 2 runs (60 atoms, 25 k-points): 11 s (bands at 11 k-points) and 13 s (bands at 48 k-points) on 16 vCPUs (AMD EPYC).", "r²SCAN+SOC single point with band energies (60 atoms, 25 k-points, with a search for the band edges over many further k-points): 26 s on 16 vCPUs (AMD EPYC).", "Together these used 39 vCPU-minutes.", "Of these, the runs added for a study of the band edges with spin–orbit coupling (methods run: r²SCAN, r²SCAN+SOC) used 21 vCPU-minutes.", "A calculation may also rest on runs that weren't added for it."]}}